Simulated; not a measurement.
{"formula": "YbNbF7", "space_group": "P2_1/m", "property": "electric field gradients and quadrupole couplings", "method": {"name": "r²SCAN", "program": "dft", "known_error": "In our tests on 74 crystals, none a known magnet or with a U, 83 quadrupole couplings lay typically 10% from the measured ones, but small ones can be far off, and in four salts with nearly degenerate d orbitals Fe's Mössbauer splittings were mostly 1.6 to 3 times too large."}, "notes": ["The gradients are for atoms at rest. Vzz is the tensor's principal value of largest size. A coupling is the size of eQVzz/h, for the isotope's tabulated quadrupole moment Q (Stone, IAEA, INDC(NDS)-0833, 2021). A site's number counts its element's sites in the structure's order.", "Spin–orbit coupling is left out, which can move the gradients at and beside Yb. In our tests it moved some heavy elements' by next to nothing, and Bi's in Bi₂Se₃ by over half.", "The gradients are those of the magnetic state, whose order, uneven filling of the orbitals or slight distortion can give a site a gradient or an asymmetry that the structure's symmetry forbids. Where it makes a site's atoms differ, the largest is given. An NQR line leaves out the hyperfine field of that order, which would split it.", "The remaining notes are on the crystal's structure and ground state.", "r²SCAN binds trivalent Yb too weakly, by about 0.6 eV for each Yb atom beyond its usual error, and divalent YbCl₂ by 0.4, in our tests against measurement. It also puts Yb's filled 4f levels too high, which narrows the gap of a compound of divalent Yb or closes it.", "r²SCAN can give a metal moments that are too large, or that the real one lacks, and can choose the wrong order."], "caution": "The crystal's structure or ground state is in some doubt; see the notes after the results.", "structure": {"cell": {"a": 5.98, "b": 5.745, "c": 8.288, "beta": 104.25}, "sites": [["Yb", "2e", 0.1451, 0.25, 0.1898], ["Nb", "2e", 0.3205, 0.25, 0.7251], ["F", "2a", 0, 0, 0], ["F", "2e", 0.2769, 0.25, 0.4871], ["F", "2e", 0.3739, 0.25, 0.9611], ["F", "4f", 0.0865, 0.4959, 0.7011], ["F", "4f", 0.4413, 0.5091, 0.2588]], "relaxed_in": "r²SCAN", "starting_structure": "a guess, made by putting other elements into another crystal's structure, and relaxing or resizing it with learned potentials"}, "values": {"sites": {"Yb": {"Vzz_1e21_V_per_m2": null}, "Nb": {"Vzz_1e21_V_per_m2": 4.12, "asymmetry": 0.16, "Vzz_axis": "towards a neighbouring F", "isotope": "93Nb", "quadrupole_coupling_size_MHz": 31.9, "highest_NQR_line_MHz": 5.31}, "F1": {"Vzz_1e21_V_per_m2": 4.96, "asymmetry": 0.44}, "F2": {"Vzz_1e21_V_per_m2": 5.6, "asymmetry": 0.0}, "F3": {"Vzz_1e21_V_per_m2": 4.25, "asymmetry": 0.15}, "F4": {"Vzz_1e21_V_per_m2": 6.87, "asymmetry": 0.28}, "F5": {"Vzz_1e21_V_per_m2": 7.08, "asymmetry": 0.17}}}, "ground_state": {"method": "r²SCAN", "program": "dft", "energy_above_hull_meV_per_atom": 0, "magnetic_order": "antiferromagnetic"}, "notes_on_the_results": {"notes": ["In 10²¹ V/m², Vzz comes out as +12.0 (asymmetry 0.48) at Yb. That isn't given as a value, since the f shell may be partly filled, and this calculation can't be relied on for which of its orbitals are filled.", "By Löwdin's projections, Nb's d orbitals hold 2.75 electrons, and dxy + dx²−y² − (dxz + dyz)/2 − dz² is +0.36, with z along the axis of Vzz. These counts move charge from anions to cations, so they compare only between sites with like neighbours, and to about 0.03 electron. A positive imbalance makes Vzz more positive, but uneven p orbitals, which aren't counted, often outweigh it.", "At F1, F2, F3, F4 and F5, a coarser mesh of k-points may change the gradient by up to a quarter, or by 0.04 × 10²¹ V/m² where it is small.", "The remaining notes are on the crystal's structure and ground state.", "Learned potentials relaxed some other structures of this formula and put them higher, and DFT didn't calculate them, so one may still be lower.", "With an open 4f shell on Yb, the crystal may really have a gap: in our tests r²SCAN left none in NaYbS₂, to which HSE06 gave 2.2 eV.", "Spin–orbit coupling takes the ground state's density of states at the Fermi level from 0.81 to 1.00 per eV per atom. So large a change may come from a sharp peak, and is then unreliable."]}, "run_times": {"this_property": ["r²SCAN single point with electric field gradients, with its SCF unconverged, 3 runs (36 atoms, spin-polarised): from 13 min (100 k-points) to 44 min (196 k-points) on 16 vCPUs (Intel Xeon), summing to 77 min.", "r²SCAN single point with electric field gradients, 2 runs (36 atoms, spin-polarised): 31 min (100 k-points) and 35 min (196 k-points) on 32 vCPUs (Intel Xeon).", "r²SCAN single point, with its SCF unconverged (36 atoms, 180 k-points, spin-polarised): 25 min on 16 vCPUs (Intel Xeon).", "r²SCAN single point (36 atoms, 180 k-points, spin-polarised): 58 min on 32 vCPUs (Intel Xeon).", "Together these used 94 vCPU-hours."]}}